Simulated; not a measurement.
{"material": "A free film of tetragonal (P4₂/nmc) Hf0.5Zr0.5O2 with (112) faces, 8 layers of cations thick, at -1.5% biaxial strain, bare", "series": ["A free film of tetragonal (P4₂/nmc) Hf0.5Zr0.5O2 with (112) faces, 8 layers of cations thick, bare. What changes is the strain.", "A free film of a compound in the phase tetragonal (P4₂/nmc) with (112) faces, 8 layers of cations thick, at -1.5% biaxial strain, bare. What changes is the compound.", "A free film of Hf0.5Zr0.5O2 with faces that come from the fluorite cube's {110}, 8 layers of cations thick, at -1.5% biaxial strain, bare. What changes is the phase and its face."], "method": "Plane-wave PAW DFT in VASP 6.6.1, with static nuclei and a 600 eV cutoff, on a neutral periodic film of Hf8Zr8O32 with 14 Å of vacuum and a dipole correction. It was cut from the crystal's r²SCAN+rVV10 structure (indexed on a cell of 3.580, 3.580 and 5.181 Å at 90.0°, 90.0° and 90.0°), with a face of 4.987 × 7.135 Å at 90.0°. Hf and Zr fill alternate planes, which cross the film. Energies are on a 2×1 k-mesh that is shifted off Γ. Levels are on a 2×2 one with Γ, which can miss a band's edge, and so are HSE06's energies, as differences from r²SCAN+rVV10's. One-shot HSE06 is HSE06's energy and levels on r²SCAN+rVV10's orbitals, without self-consistency. There is no vibrational energy, substrate or electrode. The learned potential PET-MAD, with an electrostatic term of ours, relaxed 232 arrangements of a face on 1 cut between the layers of cations, with the inside held, and then 28 whole films. It also relaxed 24 starts made from the forms that like films take at another thickness or strain, in a smaller cell or in a like compound, or from its own with Hf and Zr exchanged. This film comes from such a start. With steps from PET-MAD, r²SCAN+rVV10 relaxed 5 structures, and this is the lowest that keeps the phase. The others ended +0.00, +0.12, +0.13 and +0.24 eV from it. No larger cell was searched, and no other phase unless this film or a like one fell into it. Every atom was free, with no symmetry. The other functionals' values are single points on that structure and on its crystal's. By our own marks, a film keeps its phase if at most a twentieth of its middle layers' bonds break, as few are new, and as vectors they lie within 0.3 Å of the crystal's on average, and keep 40% of the differences between their lengths. A bond that moves by over 1.2 Å counts as broken.", "known_errors": ["r²SCAN+rVV10's bare surface energies, as means over Wulff shapes, against 17 measured on oxides, nearly all by calorimetry on powders: 28% off on average (our mark is 25%), and 7 are too large in size; the changes between them are 79% off (mark 50%), and 37 of 49 go the right way. This missed our marks. The measurements disagree too: monoclinic ZrO2 has 3.45 J/m² by its heat of solution (Radha et al., 2009), and 1.93 by that of adsorbing water (Drazin and Castro, 2015).", "r²SCAN+rVV10's shifts of the outer atoms, against 18 from diffraction on TiO2, Al2O3, MgO and ZnO: 64% off on average (our mark is 40%), and 12 are too large in size; 16 of 18 have the right sign. This missed our marks.", "The crystals' ionisation energies in HSE06, one-shot or self-consistent, against 9 from photoemission on oxides and GaN: 7% off on average (our mark is 10%), and 3 are too large in size; the changes between them are 71% off (mark 50%), and 24 of 27 go the right way. This missed our marks.", "A search with twice the effort, from another seed, found a lower form, by over 0.02 J/m², in 0 of 40 bare films that keep their phase. The largest gain was 0.00 J/m², or 0% of their mean surface energy.", "The records give the forms so found, but a film with no such start may have missed as much.", "In PBEsol, Quantum ESPRESSO's energies for each area differ from VASP's by 1.1% on average, in 82 of our bare films.", "On average over the 306 of our bare Hf0.5Zr0.5O2 films that had both, one-shot HSE06 differs from self-consistent HSE06 by 0.2% in the energy for each area, +0.05 eV (+0.6%) in the ionisation energy and +0.13 eV (+2.4%) in the gap."], "thickness_at_the_crystal's_density_nm": 1.47, "r²SCAN+rVV10_phase": "Of the 96 bonds that its middle has as cut, it has broken 4, and it has made 0 new. As vectors they lie 0.24 Å from the crystal's, and have 105% of the differences between their lengths. The coordination there is 6.5. So it keeps its phase.", "energies": {"about": "The film's energy over that of its crystal under the same strain, for the area of its two faces, so it's their mean.", "surface_energy_J_per_m2": {"r²SCAN+rVV10": 1.926, "r²SCAN": 1.649, "PBEsol": 1.575, "LDA": 1.88, "one-shot HSE06": 1.527, "HSE06": 1.527, "spread_as_percent_of_the_main_value": 21}, "the_compound's_usual_phase": "monoclinic (P2₁/c)", "the_film's_energy_over_that_phase's_crystal_meV_per_cation": {"r²SCAN+rVV10": 644.9, "r²SCAN": 591.1, "PBEsol": 555.5, "LDA": 604.1, "one-shot HSE06": 563.2, "HSE06": 561.8}, "its_own_crystal's_part_of_that_meV_per_cation": {"r²SCAN+rVV10": 110.3, "r²SCAN": 133.3, "PBEsol": 118.3, "LDA": 82.4, "one-shot HSE06": 139.3, "HSE06": 138.0}}, "r²SCAN+rVV10_stress": {"about": "The film's stress beyond its crystal's, as the mean of its two faces. It's positive where a face would shrink, and x is along the cell's first axis.", "surface_stress_N_per_m": {"xx": -0.95, "yy": 7.88, "xy": -0.02}, "the_crystal's_own_GPa": {"xx": -7.67, "yy": -2.46, "xy": 0.04}}, "levels_eV": {"the_top's_vacuum_over_the_bottom's": {"r²SCAN+rVV10": -0.01, "r²SCAN": -0.01, "PBEsol": 0.0, "LDA": 0.0, "HSE06": -0.01}, "about_the_edges": "Against the vacuum beside each face. The film's own edges are its last filled and first empty levels, wherever in the film they lie. The crystal's edges are those of the bulk, placed by the mean potential at the middle layers' cations, so they leave out surface states and confinement.", "the_film's_own_edges": {"r²SCAN+rVV10": {"top": {"ionisation_energy": 6.31, "electron_affinity": 2.52}, "bottom": {"ionisation_energy": 6.31, "electron_affinity": 2.53}, "gap": 3.79}, "one-shot HSE06": {"top": {"ionisation_energy": 7.06, "electron_affinity": 2.04}, "bottom": {"ionisation_energy": 7.06, "electron_affinity": 2.04}, "gap": 5.02}, "HSE06": {"top": {"ionisation_energy": 7.01, "electron_affinity": 2.11}, "bottom": {"ionisation_energy": 7.01, "electron_affinity": 2.12}, "gap": 4.9}}, "the_crystal's_edges": {"r²SCAN+rVV10": {"top": {"ionisation_energy": 7.31, "electron_affinity": 2.47}, "bottom": {"ionisation_energy": 7.31, "electron_affinity": 2.48}, "gap": 4.83}, "one-shot HSE06": {"top": {"ionisation_energy": 8.02, "electron_affinity": 1.96}, "bottom": {"ionisation_energy": 8.03, "electron_affinity": 1.97}, "gap": 6.06}, "HSE06": {"top": {"ionisation_energy": 8.02, "electron_affinity": 2.05}, "bottom": {"ionisation_energy": 8.02, "electron_affinity": 2.06}, "gap": 5.97}}, "a_triplet's_energy_over_this_state_in_r²SCAN+rVV10": "about 4.0. "}, "r²SCAN+rVV10_structure": {"about": "Coordinations are Hoppe's effective ones, with their weighted bond lengths. An anion's charge is Bader's, with its hydrogens'. A face's anions are those down to 1.2 Å under its outer layer of cations.", "space_group_within_0.05_A": "P2_1", "its_cut_leaves_two_like_faces": true, "the_crystal": {"coordination": 6.7, "bond_A": 2.141, "bader_charge_e": 2.68, "anions": ["8 O on 4 cations at 2.21 Å, -1.34 e"]}, "layers_of_cations_from_the_top": {"coordination": [5.3, 6.1, 6.7, 6.3, 6.3, 6.7, 6.1, 5.3], "bond_A": [2.086, 2.103, 2.154, 2.118, 2.118, 2.154, 2.103, 2.087], "bader_charge_e": [2.6, 2.64, 2.68, 2.67, 2.67, 2.68, 2.64, 2.6]}, "spacings_between_them_A": [1.583, 1.969, 1.935, 1.791, 1.934, 1.97, 1.583], "their_changes_from_the_crystal's_percent": [-14.1, 6.8, 4.9, -2.8, 4.9, 6.9, -14.1], "each_face's_anions_and_any_foreign_ones_inside": {"top": ["2 O on 2 cations at 2.03 Å, -1.26 e", "2 O on 3 cations at 2.11 Å, -1.31 e"], "bottom": ["2 O on 2 cations at 2.03 Å, -1.26 e", "2 O on 3 cations at 2.11 Å, -1.30 e"]}, "cell_A": [[4.987, 0.0, 0.0], [0.0, 7.135, 0.0], [0.0, 0.0, 28.4]], "fractional_positions": {"O": "0.8723 0.0843 0.7543; 0.3214 0.6419 0.7394; 0.8399 0.5665 0.7278; 0.3160 0.0721 0.7202; 0.7681 0.8685 0.6727; 0.2881 0.3623 0.6666; 0.7944 0.2783 0.6665; 0.2645 0.8077 0.6573; 0.7526 0.5865 0.6154; 0.2307 0.1024 0.6027; 0.7329 0.0496 0.5930; 0.2186 0.5565 0.5850; 0.7181 0.3491 0.5440; 0.2171 0.8496 0.5366; 0.7230 0.7833 0.5313; 0.2266 0.2935 0.5229; 0.7271 0.0849 0.4771; 0.2234 0.5950 0.4687; 0.7175 0.5288 0.4634; 0.2190 0.0290 0.4560; 0.7198 0.8220 0.4150; 0.2342 0.3286 0.4069; 0.7320 0.2759 0.3973; 0.2540 0.7920 0.3846; 0.7659 0.5708 0.3426; 0.2962 0.1001 0.3335; 0.7898 0.0163 0.3334; 0.2694 0.5101 0.3273; 0.8178 0.3066 0.2798; 0.3400 0.8119 0.2720; 0.8211 0.7377 0.2607; 0.3743 0.2936 0.2457", "Zr": "0.0353 0.3056 0.7252; 0.5398 0.5901 0.6804; 0.9914 0.8121 0.5999; 0.4834 0.0705 0.5353; 0.9839 0.3080 0.4646; 0.4926 0.5663 0.4001; 0.0412 0.7884 0.3196; 0.5374 0.0719 0.2747", "Hf": "0.0519 0.8449 0.7242; 0.4919 0.0819 0.6575; 0.9779 0.3367 0.5994; 0.4581 0.5636 0.5278; 0.9584 0.8147 0.4723; 0.4788 0.0418 0.4006; 0.9933 0.2964 0.3424; 0.5532 0.5332 0.2758"}}, "run_times": ["a crystal's r²SCAN+rVV10 relaxation in VASP, with steps from PET-MAD, 5 runs (12 to 24 atoms): 246 to 776 s each on 16 vCPUs (AMD EPYC, Intel Xeon).", "a crystal's r²SCAN+rVV10 relaxation in VASP, with steps from PET-MAD (12 atoms): 462 s on 8 vCPUs (AMD EPYC).", "a search of the faces with the learned potential PET-MAD, 2 runs (48 atoms): 216 to 361 s each on 16 vCPUs (AMD EPYC).", "a film's r²SCAN+rVV10 relaxation in VASP, with steps from PET-MAD, 5 runs (48 atoms): 619 to 1,859 s each on 16 vCPUs (AMD EPYC, Intel Xeon).", "relaxations with the learned potential PET-MAD, 2 runs (48 atoms): 110 to 128 s each on 8 vCPUs (AMD EPYC, Intel Xeon).", "a film's single points in VASP, in r²SCAN+rVV10, r²SCAN, PBEsol and the LDA, with Bader's charges by critic2 (48 atoms): 552 s on 16 vCPUs (Intel Xeon).", "a film's r²SCAN+rVV10 single point in VASP, as a triplet (48 atoms): 902 s on 16 vCPUs (Intel Xeon).", "a film's one-shot HSE06 single point in VASP, after one in r²SCAN+rVV10 (48 atoms): 626 s on 16 vCPUs (AMD EPYC).", "a film's HSE06 single point in VASP, after one in r²SCAN+rVV10 (48 atoms): 4,374 s on 32 vCPUs (Intel Xeon).", "a crystal's single points in VASP, in r²SCAN+rVV10, r²SCAN, PBEsol and the LDA, with Bader's charges by critic2, 2 runs (12 atoms): 160 to 206 s each on 8 vCPUs (AMD EPYC, Intel Xeon).", "a crystal's one-shot HSE06 single point in VASP, after one in r²SCAN+rVV10, 4 runs (12 atoms): 203 to 260 s each on 8 vCPUs (AMD EPYC).", "a crystal's HSE06 single point in VASP, after one in r²SCAN+rVV10, 4 runs (12 atoms): 899 to 1,123 s each on 32 vCPUs (AMD EPYC).", "a crystal's single points in VASP, in r²SCAN+rVV10, r²SCAN, PBEsol and the LDA, with Bader's charges by critic2, 2 runs (12 atoms): 192 to 322 s each on 16 vCPUs (AMD EPYC)."]}